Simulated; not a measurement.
{"formula": "LiTlTcCl6", "space_group": "P-31c", "property": "band gap", "method": {"name": "HSE06, without phonons or spin–orbit coupling", "program": "dft", "known_error": "In our one test on a magnet of a 4d or 5d metal HSE06's gap was about 2 eV wider than the measured one, and in 44 magnetic insulators of 3d metals it missed by 0.7 eV on average."}, "notes": ["Whether the gap is direct is judged in the zone of the magnetic cell, which is twice as large as the crystal's primitive cell and folds its bands.", "Excitations within a partly filled d shell can absorb light far below this gap.", "Spin–orbit coupling, which is left out, may change this gap.", "The remaining notes are on the crystal's structure and ground state.", "r²SCAN+rVV10 can choose the wrong magnetic order, or give one to a crystal that really has none."], "structure": {"cell": {"a": 6.356, "c": 13.76}, "sites": [["Li", "2c", "1/3", "2/3", 0.25], ["Tl", "2b", 0, 0, 0], ["Tc", "2d", "2/3", "1/3", 0.25], ["Cl", "12i", 0.0194, 0.3761, 0.6505]], "relaxed_in": "r²SCAN+rVV10", "starting_structure": "a calculated one from the Alexandria database"}, "values": {"band_gap_eV": 2.61, "gap_type": "direct", "least_direct_gap_eV": 2.61, "band_gap_with_spin_orbit_eV": null}, "ground_state": {"method": "r²SCAN+rVV10", "program": "dft", "energy_above_hull_meV_per_atom": 57, "band_gap_eV": 1.84, "band_gap_with_spin_orbit_eV": 1.8, "magnetic_order": "antiferromagnetic"}, "notes_on_the_results": {"notes": ["HSE06 with spin–orbit coupling isn't set up here for magnets. The change that the coupling makes in r²SCAN+rVV10 would leave a gap of 2.57 eV, but what it does to this partly filled shell there needn't hold in HSE06."]}, "run_times": {"this_property": ["HSE06 single point with band energies (36 atoms, 6 k-points, bands at 7 k-points, spin-polarised): 2.9 min on 32 vCPUs (Intel Xeon)."]}}